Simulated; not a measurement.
{"material": "amorphous SiO₂/largely crystalline HfO₂ with an oxide layer of 75% Pb and 25% Sc", "family": "dipole layers between amorphous silica and largely crystalline hafnia", "design": {"dopant": "Sc", "codopant": "Pb", "share": 75}, "added_cations_1e14_per_cm2": {"Pb": 5.44, "Sc": 1.81}, "method": "Learned potentials made this structure. NEP89 quenched the two films, and PET-MAD relaxed them, and then, with every mass set to 25 u, melted the middle of the stack at 5000 K, held it at 3200 K for 4.5 ps, cooled it to 1400 K in 9 ps and then to 100 K, and relaxed it. r²SCAN at 500 eV (PAW, Γ point, dipole correction) then relaxed it for up to 12 steps, towards 0.12 eV/Å. Atoms tagged 0 stayed where the potentials put them, and those tagged 2 moved as one body. The undoped stacks' and crystalline oxides' values were calculated beforehand in the DFT code, with the same PAW files. A threshold shift is the vacuum step of a blank, which is the same stack with a layer of HfO₂, less this stack's.", "check_against_measurements": "This method missed its check: for six elements, differences between mean shifts were 0.32 V off, where 0.25 was allowed and predicting no change gives 0.44. That supports a large change's direction, and not its size. The other quantities are unchecked. No measured shift was compared for Pb. Measured with Sc alone, in other stacks: −0.05 V for a whole film of its oxide, with fixed charge taken out (Adachi et al., ECS Transactions 11(4), 157, 2007).", "limits": "There is no silicon channel, gate metal or fixed charge, and the layer was put at the interface by hand. The potentials have no explicit long-range electrostatics. PET-MAD's energies favour large dipoles more than r²SCAN's do, so it probably exaggerates differences between layers. The slab's free faces can set its gap. The melt's height is fixed by an assumed volume for each oxide, which the added thickness mostly repeats.", "note": "This is one small glass. Its step scatters from glass to glass by 0.6 to 1.2 V, depending on the layer, so only the mean of many is a prediction. A state's shares are as the DFT code divides it among the atoms, and another division would give other shares.", "zero_of_the_shifts": "The blank only adds HfO₂ to HfO₂, which should shift nothing, yet its vacuum step lies 0.26 ± 0.05 V from that of the stack with no layer, for an unknown cause. So the zero of these shifts is unsure by about that much, and those from the blank were mostly more negative than the measured ones.", "threshold_shift_of_all_cells_V": {"mean": -0.781, "standard_error": 0.069, "cells": 127, "mean_from_the_stack_with_no_layer": -0.507}, "r2SCAN": {"vacuum_step_hafnia_less_silica_eV": -1.393, "slab_gap_eV": 3.165, "highest_filled_state_shares": {"O": 0.68, "Si": 0.02, "Hf": 0.02, "Sc": 0.0, "Pb": 0.28}, "lowest_empty_state_shares": {"O": 0.36, "Si": 0.01, "Hf": 0.03, "Sc": 0.01, "Pb": 0.59}, "threshold_shift_V": 0.425, "largest_force_left_eV_per_angstrom": 0.118, "dopants": {"Pb": {"effective_coordination_number": 2.88, "oxygen_bond_angstrom": 2.287, "share_of_its_oxygens_on_Si": 0.47, "share_of_its_oxygens_on_Hf": 0.59}, "Sc": {"effective_coordination_number": 4.31, "oxygen_bond_angstrom": 2.051, "share_of_its_oxygens_on_Si": 0.6, "share_of_its_oxygens_on_Hf": 0.4}}, "Si_O_Si_bridges": 43, "oxygens_on_one_Si": 10, "O_O_bonds": 0}, "structure_from_the_learned_potentials": {"cell_angstrom": [10.5, 10.5, 30.0], "elements": "O O O Si O O Si O O Si Si Si O O Si Si O Si O Si O Si Si Si O O Si O Si O O O Si Si O O Si O O Si O O Si O O O O O O O O O O Si O Si Si O O Si O O O O O O O O Si O O O O Hf Hf O O O O O O O O Hf Hf O O Hf O O O Hf O O O O Hf Hf O O O O Hf O Hf O O O Hf O Hf Hf O O O O O Hf Hf Hf O O O Hf Hf O O Hf O Hf O O O Hf O Hf O O O O Hf O Hf O Sc O O Sc O Pb Pb O O Pb Pb Pb O O Pb O O", "tags": "01101111001111000100001000001101110101111011110100001100111001111000101021211221222121121211111111222211122221221211122112212211122222112112221111111111111111111", "positions_angstrom": [[9.99, 1.163, 5.628], [4.613, 2.361, 11.86], [4.294, 7.915, 14.038], [6.334, 0.602, 7.418], [10.255, 8.314, 9.562], [7.338, 5.516, 12.969], [9.251, 3.596, 11.472], [0.552, 9.681, 11.561], [8.33, 4.993, 8.12], [7.31, 4.896, 9.384], [10.412, 1.839, 9.532], [4.072, 8.707, 9.97], [8.347, 9.46, 10.972], [10.478, 3.103, 10.529], [10.016, 8.405, 8.009], [2.273, 7.023, 7.238], [2.165, 5.665, 6.34], [6.491, 6.233, 11.818], [5.89, 4.426, 8.704], [10.462, 2.546, 6.417], [2.137, 4.033, 8.409], [7.879, 7.685, 6.194], [4.086, 3.954, 11.937], [8.198, 4.75, 6.504], [9.816, 9.944, 7.508], [5.176, 10.099, 6.866], [4.969, 8.501, 7.088], [7.59, 0.715, 6.399], [7.454, 8.746, 15.87], [7.076, 6.239, 10.286], [8.616, 7.689, 7.632], [5.048, 10.286, 12.968], [0.375, 6.158, 11.796], [9.81, 8.775, 11.027], [2.608, 6.528, 8.763], [7.974, 3.878, 10.474], [9.007, 10.452, 6.183], [3.432, 4.445, 13.31], [3.141, 4.397, 10.673], [7.694, 0.284, 10.23], [2.858, 0.486, 11.741], [3.49, 7.952, 6.643], [5.529, 8.753, 13.416], [9.772, 7.392, 11.881], [9.007, 1.151, 9.88], [6.719, 1.004, 11.297], [8.546, 9.016, 5.431], [9.912, 4.911, 12.202], [6.987, 0.029, 8.783], [0.841, 7.789, 7.287], [8.214, 6.169, 5.661], [1.482, 3.083, 6.056], [3.867, 7.612, 11.131], [4.505, 0.635, 11.647], [6.249, 7.796, 6.35], [5.566, 3.624, 7.305], [2.228, 5.16, 9.578], [6.23, 7.783, 12.282], [1.201, 0.935, 9.754], [2.477, 4.132, 6.824], [10.492, 2.224, 8.0], [7.822, 2.103, 17.295], [4.815, 10.126, 10.399], [2.542, 9.263, 9.687], [5.182, 5.228, 11.775], [5.664, 2.043, 7.618], [4.088, 3.887, 6.677], [4.992, 8.235, 8.677], [1.81, 10.306, 10.706], [6.736, 4.058, 6.257], [0.916, 5.734, 10.341], [9.41, 3.754, 6.074], [3.615, 0.343, 22.555], [9.174, 0.256, 20.502], [2.203, 5.6, 23.04], [2.479, 2.116, 20.849], [10.318, 9.06, 20.66], [8.824, 2.101, 24.52], [8.826, 9.097, 24.521], [6.703, 9.171, 14.475], [1.088, 0.35, 22.755], [6.339, 3.851, 22.755], [0.766, 9.101, 24.567], [6.47, 5.627, 19.362], [10.12, 0.349, 24.147], [0.059, 3.897, 18.965], [2.488, 5.477, 20.833], [2.204, 9.1, 23.04], [5.285, 7.243, 18.9], [8.825, 5.601, 24.522], [2.521, 9.163, 20.867], [9.18, 3.902, 20.505], [10.254, 2.062, 20.624], [0.422, 2.179, 17.073], [7.734, 2.122, 20.76], [5.013, 5.54, 20.756], [3.929, 7.334, 20.461], [6.589, 2.125, 19.058], [8.867, 7.344, 22.563], [3.574, 9.098, 24.513], [8.868, 0.345, 22.564], [0.765, 2.101, 24.568], [1.347, 9.073, 19.178], [1.821, 9.084, 17.128], [1.253, 5.659, 19.158], [6.34, 0.352, 22.755], [3.614, 3.847, 22.557], [1.086, 3.85, 22.752], [4.867, 7.35, 24.142], [5.42, 3.856, 18.827], [7.455, 9.101, 23.048], [2.202, 2.101, 23.04], [7.746, 9.092, 20.902], [6.013, 2.1, 24.568], [7.735, 5.6, 20.963], [2.583, 3.721, 18.749], [0.044, 7.411, 18.704], [4.867, 0.349, 24.14], [10.12, 3.849, 24.146], [1.175, 2.077, 19.157], [5.047, 2.112, 20.625], [1.089, 7.349, 22.754], [6.34, 7.351, 22.757], [3.899, 3.796, 20.388], [4.867, 3.85, 24.141], [6.014, 5.6, 24.569], [2.536, 7.323, 19.053], [6.508, 9.015, 19.096], [7.772, 7.297, 18.982], [7.454, 2.101, 23.047], [3.572, 2.098, 24.51], [3.574, 5.601, 24.512], [0.767, 5.599, 24.567], [10.119, 7.349, 24.146], [6.352, 9.028, 17.05], [9.144, 7.388, 20.433], [3.616, 7.346, 22.555], [5.023, 9.125, 20.544], [0.052, 0.269, 18.843], [8.864, 3.848, 22.564], [7.454, 5.601, 23.049], [6.014, 9.102, 24.568], [3.96, 0.403, 20.423], [8.863, 2.652, 12.698], [3.462, 6.567, 12.772], [7.997, 7.232, 15.807], [5.373, 0.434, 18.761], [9.222, 0.678, 17.28], [7.926, 4.129, 18.921], [3.802, 10.06, 16.79], [8.893, 5.824, 14.292], [10.273, 5.69, 20.635], [2.64, 0.431, 18.845], [9.2, 3.878, 17.018], [7.024, 1.762, 13.329], [2.297, 3.732, 16.379], [7.964, 0.13, 18.891], [1.262, 5.515, 17.042], [0.427, 7.57, 16.277], [8.76, 9.73, 16.084], [1.49, 6.511, 12.88]]}, "structure_after_r2SCAN": {"cell_angstrom": [10.5, 10.5, 30.0], "elements": "O O O Si O O Si O O Si Si Si O O Si Si O Si O Si O Si Si Si O O Si O Si O O O Si Si O O Si O O Si O O Si O O O O O O O O O O Si O Si Si O O Si O O O O O O O O Si O O O O Hf Hf O O O O O O O O Hf Hf O O Hf O O O Hf O O O O Hf Hf O O O O Hf O Hf O O O Hf O Hf Hf O O O O O Hf Hf Hf O O O Hf Hf O O Hf O Hf O O O Hf O Hf O O O O Hf O Hf O Sc O O Sc O Pb Pb O O Pb Pb Pb O O Pb O O", "tags": "01101111001111000100001000001101110101111011110100001100111001111000101021211221222121121211111111222211122221221211122112212211122222112112221111111111111111111", "positions_angstrom": [[9.99, 1.163, 5.628], [4.52, 2.388, 11.822], [4.356, 8.034, 14.068], [6.334, 0.602, 7.418], [10.224, 8.347, 9.57], [7.309, 5.254, 12.909], [9.295, 3.584, 11.437], [0.51, 9.674, 11.587], [8.33, 4.993, 8.12], [7.31, 4.896, 9.384], [10.427, 1.818, 9.521], [4.081, 8.774, 9.942], [8.303, 9.48, 10.991], [10.532, 3.088, 10.509], [10.016, 8.405, 8.009], [2.273, 7.023, 7.238], [2.165, 5.665, 6.34], [6.494, 6.125, 11.848], [5.89, 4.426, 8.704], [10.462, 2.546, 6.417], [2.137, 4.033, 8.409], [7.879, 7.685, 6.194], [3.996, 3.971, 11.958], [8.198, 4.75, 6.504], [9.816, 9.944, 7.508], [5.176, 10.099, 6.866], [4.969, 8.501, 7.088], [7.59, 0.715, 6.399], [7.587, 8.659, 15.576], [7.051, 6.206, 10.312], [8.616, 7.689, 7.632], [5.053, 10.286, 12.846], [0.36, 6.178, 11.721], [9.76, 8.781, 11.037], [2.608, 6.528, 8.763], [8.014, 3.866, 10.446], [9.007, 10.452, 6.183], [3.413, 4.427, 13.386], [3.009, 4.465, 10.75], [7.69, 0.311, 10.222], [2.811, 0.462, 11.758], [3.49, 7.952, 6.643], [5.599, 8.797, 13.332], [9.733, 7.381, 11.869], [9.021, 1.145, 9.88], [6.707, 1.079, 11.248], [8.546, 9.016, 5.431], [9.966, 4.895, 12.171], [6.987, 0.029, 8.783], [0.841, 7.789, 7.287], [8.214, 6.169, 5.661], [1.482, 3.083, 6.056], [3.983, 7.748, 11.176], [4.445, 0.673, 11.594], [6.249, 7.796, 6.35], [5.566, 3.624, 7.305], [2.161, 5.173, 9.559], [6.291, 7.661, 12.367], [1.197, 0.886, 9.735], [2.477, 4.132, 6.824], [10.492, 2.224, 8.0], [8.369, 1.811, 16.962], [4.75, 10.252, 10.282], [2.509, 9.214, 9.718], [5.085, 5.252, 11.786], [5.664, 2.043, 7.618], [4.088, 3.887, 6.677], [4.992, 8.235, 8.677], [1.77, 10.27, 10.719], [6.736, 4.058, 6.257], [0.803, 5.763, 10.228], [9.41, 3.754, 6.074], [4.221, 0.075, 22.222], [9.756, -0.022, 20.158], [2.808, 5.332, 22.707], [3.059, 1.839, 20.502], [10.901, 8.775, 20.323], [9.429, 1.833, 24.186], [9.431, 8.829, 24.188], [6.795, 9.354, 14.298], [1.693, 0.082, 22.422], [6.944, 3.584, 22.422], [1.371, 8.833, 24.234], [7.048, 5.363, 19.036], [10.725, 0.082, 23.814], [0.637, 3.627, 18.609], [3.078, 5.224, 20.501], [2.809, 8.832, 22.707], [5.863, 6.986, 18.613], [9.43, 5.334, 24.189], [3.098, 8.888, 20.536], [9.771, 3.634, 20.163], [10.843, 1.785, 20.25], [0.931, 1.86, 16.737], [8.331, 1.845, 20.443], [5.606, 5.272, 20.437], [4.497, 7.065, 20.131], [7.15, 1.872, 18.774], [9.472, 7.076, 22.229], [4.179, 8.83, 24.18], [9.473, 0.078, 22.231], [1.37, 1.833, 24.235], [1.92, 8.803, 18.852], [2.291, 8.754, 16.763], [1.854, 5.367, 18.821], [6.945, 0.084, 22.421], [4.219, 3.579, 22.224], [1.691, 3.582, 22.419], [5.472, 7.082, 23.809], [5.99, 3.6, 18.498], [8.061, 8.833, 22.714], [2.807, 1.833, 22.706], [8.331, 8.82, 20.579], [6.618, 1.832, 24.235], [8.331, 5.349, 20.621], [3.15, 3.47, 18.422], [0.611, 7.113, 18.366], [5.472, 0.081, 23.807], [10.725, 3.582, 23.813], [1.749, 1.796, 18.78], [5.626, 1.892, 20.352], [1.694, 7.081, 22.421], [6.946, 7.084, 22.424], [4.477, 3.539, 20.05], [5.472, 3.582, 23.808], [6.619, 5.332, 24.236], [3.112, 7.055, 18.706], [7.023, 8.777, 18.827], [8.342, 7.058, 18.62], [8.059, 1.833, 22.714], [4.177, 1.83, 24.177], [4.179, 5.333, 24.178], [1.372, 5.331, 24.233], [10.724, 7.081, 23.813], [6.569, 8.922, 16.819], [9.718, 7.107, 20.08], [4.221, 7.078, 22.222], [5.585, 8.863, 20.264], [0.601, -0.029, 18.492], [9.47, 3.58, 22.231], [8.06, 5.333, 22.716], [6.619, 8.834, 24.235], [4.524, 0.164, 20.091], [8.934, 2.607, 12.649], [3.526, 6.653, 12.738], [7.714, 7.088, 15.346], [5.963, 0.221, 18.562], [9.718, 0.346, 16.932], [8.508, 3.852, 18.598], [4.217, 9.736, 16.255], [8.876, 5.662, 14.266], [10.87, 5.412, 20.291], [3.187, 0.122, 18.506], [9.805, 3.529, 16.667], [7.013, 1.902, 13.248], [2.886, 3.509, 15.914], [8.525, -0.155, 18.562], [1.88, 5.273, 16.668], [0.896, 7.244, 16.004], [9.024, 9.403, 15.795], [1.558, 6.556, 12.712]]}, "run_times": ["melt and quench of 2 cells with the learned potential PET-MAD, 64 runs (161 atoms): 2,574 to 8,389 s each on 4 vCPUs (AMD EPYC, Intel Xeon).", "r²SCAN relaxation, 128 runs (161 atoms): 114 to 1,259 s each on 16 vCPUs (AMD EPYC, Intel Xeon).", "HSE06 single point, 4 runs (161 atoms): 429 to 962 s each on 16 vCPUs (AMD EPYC, Intel Xeon)."]}